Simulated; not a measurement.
{"formula": "PtCu14Au", "space_group": "Amm2", "property": "Mössbauer parameters", "of": {"nucleus": "197Au"}, "method": {"name": "r²SCAN", "program": "dft", "known_error": "Those of linear gold(I) were 11 to 38% too small, and those of square-planar gold(III) up to 1.9 mm/s off, most of all where the measured one is near zero."}, "notes": ["Spin–orbit coupling is left out, which can move the gradients at and beside Pt and Au. In our tests it moved some heavy elements' by next to nothing, and Bi's in Bi₂Se₃ by over half.", "The line was fitted to shifts from −1.47 to +2.45 mm/s, so one outside that range may be further off."], "structure": {"cell": {"a": 8.375, "b": 5.29, "c": 8.82}, "sites": [["Pt", "2a", 0, 0, 0], ["Cu", "2b", 0.5, 0, 0.1558], ["Cu", "2b", 0.5, 0, 0.6554], ["Cu", "4c", 0.255, 0, 0.8256], ["Cu", "4c", 0.2574, 0, 0.3246], ["Cu", "4d", 0, 0.2497, 0.2495], ["Cu", "4e", 0.5, 0.2497, 0.9037], ["Cu", "8f", 0.2609, 0.2477, 0.0787], ["Au", "2a", 0, 0, 0.5]], "relaxed_in": "r²SCAN", "starting_structure": "a calculated one from the Alexandria database"}, "values": {"sites": {"Au": {"isomer_shift_mm_per_s": null, "quadrupole_splitting_mm_per_s": -2.12, "Vzz_1e21_V_per_m2": -19.9, "asymmetry": 0.2, "Vzz_axis": "along b (towards a neighbouring Pt)"}}}, "ground_state": {"method": "r²SCAN", "program": "dft", "energy_above_hull_meV_per_atom": 41, "magnetic_order": "none"}, "notes_on_the_results": {"notes": ["The parameters are for atoms at rest. Velocities are for the γ ray of 77.3 keV. The splitting has the sign of eQVzz, for the ground level's tabulated quadrupole moment Q of +547 mb (Stone, IAEA, INDC(NDS)-0833, 2021).", "At Au the isomer shift comes out as +2.75 mm/s.", "By Löwdin's projections in the DFT code, Au's d orbitals hold 9.70 electrons, and dxy + dx²−y² − (dxz + dyz)/2 − dz² is +0.05, with z along the axis of Vzz. These counts move charge from anions to cations, so they compare only between sites with like neighbours, and to about 0.03 electron. A positive imbalance makes Vzz more positive, but uneven p orbitals, which aren't counted, often outweigh it.", "The isomer shift is against a source in Pt, from the density at the nucleus by a straight line that is fitted to the measured shifts of 12 sites. It misses those by nearly a fifth of their range, so the shift isn't given as a value."]}, "run_times": {"this_property": ["r²SCAN single point with electric field gradients (16 atoms, 960 k-points): 3.0 min on 4 vCPUs (Intel Xeon).", "r²SCAN single point with electric field gradients on a coarser k-mesh as a check (16 atoms, 500 k-points): 2.0 min on 4 vCPUs (Intel Xeon).", "r²SCAN single point (16 atoms, 1,080 k-points): 2.8 min on 16 vCPUs (Intel Xeon).", "Together these used 64 vCPU-minutes."]}}